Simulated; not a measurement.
{"formula": "Sr2ZnSnO5", "space_group": "Cmc2_1", "property": "band gap under pressure", "method": {"name": "r²SCAN, from cells of slightly less and more volume with the shape and atoms relaxed, at 0 K", "program": "dft", "known_error": "In our tests of r²SCAN on nine mostly stiff crystals without moments, the gap's dE/d ln V was on average 1.0 eV from the measured one and its dE/dP 7 meV per GPa, though a soft crystal's error per GPa can be many times that."}, "notes": ["The slopes leave out spin–orbit coupling, which can change them.", "The remaining notes are on the crystal's structure and ground state.", "The gap of an oxide of Zn, Cd, In or tetravalent Sn in r²SCAN is often half the real one."], "caution": "Some of these results are doubtful; see the notes after them.", "values": {"gap_slope_with_pressure_meV_per_GPa": null, "gap_slope_with_log_volume_eV": null, "least_direct_gap_slope_with_log_volume_eV": null, "hydrostatic_bulk_modulus_GPa": null}, "structure": {"cell": {"a": 3.305, "b": 14.142, "c": 10.568}, "sites": [["Sr", "4a", 0, 0.1007, 0], ["Sr", "4a", 0, 0.1309, 0.3769], ["Zn", "4a", 0, 0.4608, 0.2296], ["Sn", "4a", 0, 0.2143, 0.6637], ["O", "4a", 0, 0.067, 0.6385], ["O", "4a", 0, 0.28, 0.033], ["O", "4a", 0, 0.3055, 0.2901], ["O", "4a", 0, 0.357, 0.6814], ["O", "4a", 0, 0.4971, 0.8982]], "relaxed_in": "r²SCAN", "starting_structure": "a calculated one from the Alexandria database"}, "ground_state": {"method": "r²SCAN", "program": "dft", "energy_above_hull_meV_per_atom": 67, "band_gap_eV": 2.36, "band_gap_with_spin_orbit_eV": 2.36, "magnetic_order": "none"}, "notes_on_the_results": {"notes": ["Under pressure the cell's shape doesn't follow smoothly, so the numbers that follow may be far off, and don't count as results. With 2% less and more volume (steps of 0.02 in ln V), and the shape and atoms relaxed, the pressure changes by +0.34 and −1.34 GPa, which is a bulk modulus of 42.0 GPa. Each 1% of volume changes a by 0.22%, b by 0.41% and c by 0.36%. The r²SCAN gap changes by −108 meV when squeezed and by −5 meV when stretched. Those make no single slope. The squeezed side alone gives a dE/d ln V of 5.42 eV and the stretched side −0.23, and neither counts as a result. The least direct gap changes by −108 meV when squeezed and by −7 meV when stretched. Those make no single slope. The squeezed side alone gives a dE/d ln V of 5.42 eV and the stretched side −0.36, and neither counts as a result.", "Its elastic constants didn't settle whether the structure is mechanically stable, and these results are for it with its symmetry kept."]}, "run_times": {"this_property": ["r²SCAN relaxation in a fixed cell, 8 runs (18 atoms, 180 k-points): from 24 s (5 steps) to 41 s (6 steps) on 16 vCPUs, summing to 4.3 min.", "r²SCAN single point with band energies, 3 runs (18 atoms, 81 k-points, bands at 27 k-points): 46 to 49 s each on 4 vCPUs (Intel Xeon), summing to 2.4 min.", "Together these used 79 vCPU-minutes."]}}